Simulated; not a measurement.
{"formula": "Sc4O", "space_group": "Cmce", "property": "core-level binding energy in X-ray photoemission", "of": {"line": "O 1s"}, "method": {"name": "HSE06 without the valence electrons' spin–orbit coupling, with a core electron lifted to the Fermi level on one atom in a supercell of 60 atoms, and the valence electrons relaxed (ΔSCF)", "program": "dft", "known_error": "In our tests without moments, this calculation in HSE06 missed 25 measured lines of B to Ti by 0.45 eV on average, mostly on the low side."}, "notes": ["The spins were started in the crystal's ferromagnetic order.", "The energies are the calculation's own, with no measured line to set their scale. In the supercell, the DFT code's search for a lower state of the electrons was off. Satellites, vibrations and surfaces are left out.", "The remaining notes are on the crystal's structure and ground state.", "r²SCAN can give a metal moments that are too large, or that the real one lacks, and can choose the wrong order."], "caution": "The crystal's structure or ground state is in some doubt; see the notes after the results.", "values": {"binding_energy_from_the_fermi_level_eV": 530.52, "counted_from": "the Fermi level"}, "structure": {"cell": {"a": 6.4, "b": 11.4, "c": 5.305}, "sites": [["Sc", "8e", 0.25, 0.0706, 0.25], ["Sc", "8f", 0, 0.1681, 0.7818], ["O", "4a", 0, 0, 0]], "relaxed_in": "r²SCAN", "starting_structure": "a calculated one from the Alexandria database"}, "ground_state": {"method": "r²SCAN", "program": "dft", "energy_above_hull_meV_per_atom": 20, "magnetic_order": "ferromagnetic", "kind_of_order_is_decided_in_this_method": false}, "notes_on_the_results": {"notes": ["The same calculation in plain r²SCAN gives 531.19 eV. Part of that difference is the core's own, and alike in all of the element's crystals.", "The remaining notes are on the crystal's structure and ground state.", "The magnetic order is undecided, since the lowest states are too close to rank with confidence."]}, "run_times": {"this_property": ["HSE06 single point (10 atoms, 162 k-points, spin-polarised): 71 s on 16 vCPUs (AMD EPYC).", "HSE06 ΔSCF core-level binding energy from a ground state and a core-hole run (60 atoms, 3×3×3 k-mesh, spin-polarised): 2.2 h on 32 vCPUs (AMD EPYC).", "r²SCAN single point (10 atoms, 162 k-points, spin-polarised): 26 s on 4 vCPUs (AMD EPYC).", "r²SCAN ΔSCF core-level binding energy from a ground state and a core-hole run (60 atoms, 3×3×3 k-mesh, spin-polarised): 5.5 min on 16 vCPUs (AMD EPYC).", "Together these used 71 vCPU-hours."]}}